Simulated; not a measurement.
{"formula": "RbMgSbS3", "space_group": "P2_1/m", "property": "refractive index and optical absorption", "method": {"name": "r²SCAN+rVV10 by independent particles, moved to HSE06's gap, without excitons, local fields, phonons or spin–orbit coupling", "program": "dft", "known_error": "In our tests on 54 crystals with direct gaps over 1.2 eV, it missed the refractive index measured below the gap by 3% on average, while Abbe numbers were about a quarter too high, and absorption near the edge was often only half the measured."}, "notes": ["If p, d or f levels of Sb form a band edge, spin–orbit coupling mixes them, which can brighten a weak or forbidden transition, though not one that parity forbids, and can shrink the spread between polarisations.", "The onsets share the error of HSE06's gap. In our tests on 150 semiconductors to which it gave 1 to 4 eV, HSE06 missed the measured gap by 0.3 eV on average, and was up to about 1 eV too narrow in ionic ones.", "Coordinates of k are in the reciprocal axes of the conventional cell.", "The remaining notes are on the crystal's structure and ground state.", "The gap in r²SCAN+rVV10 is typically 20 to 30% too narrow, by our tests."], "caution": "Some of these results are doubtful; see the notes after them.", "structure": {"cell": {"a": 9.208, "b": 4.039, "c": 9.681, "beta": 102.3}, "sites": [["Rb", "2e", 0.1678, 0.25, 0.2091], ["Mg", "2e", 0.1016, 0.25, 0.5971], ["Sb", "2e", 0.644, 0.25, 0.1386], ["S", "2e", 0.1575, 0.25, 0.8578], ["S", "2e", 0.5799, 0.25, 0.8812], ["S", "2e", 0.8273, 0.25, 0.5097]], "relaxed_in": "r²SCAN+rVV10", "starting_structure": "a calculated one from the Alexandria database"}, "values": {"refractive_index_at_long_wavelengths": 2.34, "electronic_permittivity": 5.46, "refractive_index_at_589_nm": 2.55, "refractive_index_at_589_nm_by_polarisation": {"at 12° from c": 2.21, "at 24° from a": 2.64, "along b": 2.78}, "birefringence_at_long_wavelengths": 0.399, "birefringence_at_589_nm": 0.578, "abbe_number": null, "onset_of_direct_absorption_at_1_per_μm_eV": 2.66, "onset_above_band_gap_eV": 0.26, "onset_of_direct_absorption_at_10_per_μm_eV": 3.15, "direct_absorption_at_589_nm_per_μm": 0, "efficiency_of_an_ideal_solar_cell_0.5_μm_thick_by_direct_absorption_percent": 8.6}, "ground_state": {"method": "r²SCAN+rVV10", "program": "dft", "energy_above_hull_meV_per_atom": 84, "magnetic_order": "none"}, "notes_on_the_results": {"notes": ["Every transition is moved up by 0.45 eV, which makes the least direct gap 2.59 eV, as in HSE06. The band gap in HSE06 is 2.39 eV, and without phonons nothing is absorbed between the two.", "The transition across r²SCAN+rVV10's least direct gap, at a point near k = (0.4, 0, 0.06), is weak: its Kane energy 2|p|²/m is 0.18 eV, as a mean over polarisations. The first transition at that point whose mean Kane energy is 1 eV or more lies 0.97 eV higher.", "Some polarisation reaches 1 per μm at 2.62 eV, and at 3.11 eV all of them do, a spread of 0.49 eV. The first polarisation lies nearly perpendicular to the bc plane and the last at 3° from c, 86° apart.", "Up to 10 eV, the mean ε₂, smoothed by 0.1 eV, has peaks of 5.9 at 3.5 eV, 8.5 at 4.4 eV and 5.0 at 8.1 eV.", "The mean index rises by 0.2461 from 656 to 486 nm, for an Abbe number of 6.3, which doesn't count, since the crystal absorbs at or near those wavelengths.", "Sunlight (AM1.5G) offers 7.6 mA/cm² above the band gap of 2.39 eV, of which a film 500 nm thick on a mirror, with no reflection at its front, absorbs 4.5 by direct transitions. With only the radiative loss of a perfect absorber with that gap, a film's efficiency would be 8.6%.", "Spin–orbit coupling, which is left out, narrows the least direct gap by 0.06 eV, and may move the onsets by as much."]}, "run_times": {"this_property": ["HSE06 single point with band energies (12 atoms, 30 k-points, bands at 7 k-points): 12 s on 16 vCPUs (Intel Xeon).", "r²SCAN+rVV10 single point with independent-particle optics (12 atoms, 48 k-points, 115 bands, k·p interpolation between the k-points): 67 s on 4 vCPUs (Intel Xeon).", "r²SCAN+rVV10 single point with independent-particle optics (12 atoms, 48 k-points, 1 k-point for the optics, 23 empty bands): 30 s on 4 vCPUs (Intel Xeon).", "Together these used 9.7 vCPU-minutes."]}}